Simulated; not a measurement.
{"material": "TiN(001) on V-ended V₃Si(001) (A15 structure)", "family": "metal films on silicides and a germanide", "design": {"metal": "TiN(001)", "substrate": "V3Si(001):V"}, "interface": "TiN(001) on V-ended V₃Si(001) (A15 structure)", "metal_structure": "rock salt", "model": "A clean film on a clean face, at 0 K. It is strained to a common cell with at least six of its atoms to a layer, and never to a smaller one or a multiple of that, even where the two lattices match, so it usually meets the face at many different sites. The work of adhesion is the work to part them, or twice the metal's surface energy if that is less. The contact angle follows from it by the Young–Dupré equation.", "method": "r²SCAN+rVV10 with PAW at 450 eV, in the DFT code. The learned potential PET-MAD searched for the face's reconstruction and the film's placing, and DFT relaxed the lowest that it found, with the ceramic's lower half held and the film's outer layers rigid. There is no dipole correction. Each material's crystal and surface energy, and an insulator's band edges, were calculated once beforehand, and aren't among this design's timed runs.", "check_against_measurements": {"summary": "No measurement of wetting was found for these crystals, so the values are unchecked. On insulating oxides and halides, the same method's changes were 0.73 J/m² off, against 0.84 for predicting none.", "properties": {}}, "warnings": ["This face's ending names its highest atoms, or an ionic crystal's highest cation, which needn't make up its whole outer plane.", "The film is perfectly ordered, and none of its elements is let gather at a face. Its contact angle is only formal."], "work_of_adhesion_J_per_m2": 2.84, "work_to_part_J_per_m2": 2.84, "work_to_part_before_sides_relax_J_per_m2": 4.14, "work_to_part_by_PET_MAD_J_per_m2": 2.06, "given_back_as_sides_relax_J_per_m2": {"film": 0.46, "ceramic": 0.84}, "contact_angle_degrees": 54, "metal_surface_energy_J_per_m2": 1.78, "ceramic_surface_energy_mean_of_both_faces_J_per_m2": 2.97, "first_layer_above_highest_ceramic_atom_angstrom": 1.84, "first_layer_to_nearest_ceramic_atom": {"N–V": {"least_angstrom": 1.94, "mean_angstrom": 2.32, "film_atoms": 5, "film_atoms_near_the_least": 4, "near_means_within_angstrom": 0.35}, "N–Si": {"least_angstrom": 2.97, "mean_angstrom": 3.5, "film_atoms": 5, "film_atoms_near_the_least": 1, "near_means_within_angstrom": 0.35}, "Ti–V": {"least_angstrom": 2.62, "mean_angstrom": 2.7, "film_atoms": 5, "film_atoms_near_the_least": 5, "near_means_within_angstrom": 0.35}, "Ti–Si": {"least_angstrom": 2.82, "mean_angstrom": 3.37, "film_atoms": 5, "film_atoms_near_the_least": 1, "near_means_within_angstrom": 0.35}}, "in_the_top_angstrom_of_a_cell_of_the_bare_face": "1 V", "area_angstrom2": 43.6, "film_principal_strains": [-0.0117, -0.0117], "angle_as_laid_between_film_shortest_in_plane_bond_and_face_shortest_repeat_degrees": 26.6, "k_mesh": [4, 4, 1], "crystals": ["V₃Si is indexed in Pm-3n, with a = 4.668 Å, as DFT relaxed it. It started from the Crystallography Open Database's entry 2300555, which PET-MAD relaxed first."], "structure_relaxed_by_PET_MAD": {"cell_angstrom": [[4.668, 4.668, 0.0], [-4.668, 4.668, 0.0], [0.0, 0.0, 27.302]], "elements": ["V", "V", "V", "V", "Si", "Si", "V", "V", "V", "V", "V", "V", "Si", "Si", "V", "V", "V", "V", "V", "V", "Si", "Si", "V", "V", "V", "V", "V", "V", "Si", "Si", "V", "V", "Ti", "Ti", "Ti", "Ti", "Ti", "N", "N", "N", "N", "N", "Ti", "Ti", "Ti", "Ti", "Ti", "N", "N", "N", "N", "N", "Ti", "Ti", "Ti", "Ti", "Ti", "N", "N", "N", "N", "N", "Ti", "Ti", "Ti", "Ti", "Ti", "N", "N", "N", "N", "N"], "positions_angstrom": [[2.333, 3.515, 5.627], [-2.335, 3.515, 5.627], [-2.335, 5.821, 5.628], [2.333, 5.821, 5.628], [4.667, 4.668, 5.5], [-0.001, 4.668, 5.5], [-0.001, 2.334, 6.493], [-0.001, 7.003, 6.493], [-3.498, 4.668, 7.821], [1.17, 4.668, 7.821], [-1.171, 4.668, 7.821], [3.497, 4.668, 7.821], [2.334, 2.334, 7.857], [2.334, 7.002, 7.857], [-0.0, 2.334, 8.978], [0.0, 7.003, 8.978], [2.306, 3.506, 10.145], [-2.307, 3.474, 10.159], [-2.31, 5.829, 10.143], [2.303, 5.86, 10.158], [-0.002, 0.001, 10.092], [-0.002, 4.668, 10.176], [-0.005, 2.375, 11.346], [0.002, 6.962, 11.34], [-3.391, 4.604, 12.265], [1.12, 4.484, 13.156], [-1.12, 4.842, 13.159], [3.392, 4.727, 12.269], [2.334, 2.331, 12.433], [-2.339, 2.332, 12.62], [0.228, 1.583, 13.585], [-0.228, 7.742, 13.582], [1.453, 8.844, 15.414], [0.503, 6.068, 15.478], [4.164, 7.925, 15.477], [-1.457, 9.818, 15.411], [2.332, 11.666, 15.268], [2.334, 6.996, 15.575], [1.391, 4.224, 15.31], [0.467, 10.727, 15.486], [-0.468, 7.932, 15.487], [3.278, 9.768, 15.308], [3.258, 9.796, 17.532], [2.333, 6.997, 17.618], [1.408, 4.198, 17.538], [0.472, 10.734, 17.543], [-0.475, 7.928, 17.544], [1.398, 8.869, 17.545], [0.458, 6.058, 17.557], [4.211, 7.933, 17.557], [-1.397, 9.79, 17.544], [2.335, 11.664, 17.496], [1.401, 8.864, 19.69], [0.467, 6.062, 19.69], [4.202, 7.93, 19.69], [-1.4, 9.797, 19.69], [2.335, 11.665, 19.69], [2.335, 6.996, 19.69], [1.401, 4.195, 19.69], [0.467, 10.731, 19.69], [-0.466, 7.93, 19.69], [3.268, 9.797, 19.69], [3.268, 9.797, 21.802], [2.335, 6.996, 21.802], [1.401, 4.195, 21.802], [0.467, 10.731, 21.802], [-0.466, 7.93, 21.802], [1.401, 8.864, 21.802], [0.467, 6.062, 21.802], [4.202, 7.93, 21.802], [-1.4, 9.797, 21.802], [2.335, 11.665, 21.802]]}, "structure_relaxed_by_DFT": {"cell_angstrom": [[4.668, 4.668, 0.0], [-4.668, 4.668, 0.0], [0.0, 0.0, 27.302]], "elements": ["V", "V", "V", "V", "Si", "Si", "V", "V", "V", "V", "V", "V", "Si", "Si", "V", "V", "V", "V", "V", "V", "Si", "Si", "V", "V", "V", "V", "V", "V", "Si", "Si", "V", "V", "Ti", "Ti", "Ti", "Ti", "Ti", "N", "N", "N", "N", "N", "Ti", "Ti", "Ti", "Ti", "Ti", "N", "N", "N", "N", "N", "Ti", "Ti", "Ti", "Ti", "Ti", "N", "N", "N", "N", "N", "Ti", "Ti", "Ti", "Ti", "Ti", "N", "N", "N", "N", "N"], "positions_angstrom": [[2.333, 3.515, 5.627], [-2.335, 3.515, 5.627], [-2.335, 5.821, 5.628], [2.333, 5.821, 5.628], [4.667, 4.668, 5.5], [-0.001, 4.668, 5.5], [-0.001, 2.334, 6.493], [-0.001, 7.003, 6.493], [-3.498, 4.668, 7.821], [1.17, 4.668, 7.821], [-1.171, 4.668, 7.821], [3.497, 4.668, 7.821], [2.334, 2.334, 7.857], [2.334, 7.002, 7.857], [0.0, 2.334, 8.978], [0.0, 7.003, 8.978], [2.333, 3.497, 10.13], [-2.335, 3.47, 10.144], [-2.332, 5.837, 10.13], [2.335, 5.865, 10.144], [-0.0, -0.0, 10.075], [0.0, 4.668, 10.201], [0.006, 2.347, 11.332], [-0.007, 6.988, 11.331], [-3.388, 4.6, 12.26], [1.111, 4.495, 13.109], [-1.113, 4.839, 13.114], [3.39, 4.731, 12.262], [2.334, 2.332, 12.424], [-2.335, 2.331, 12.571], [0.209, 1.59, 13.556], [-0.206, 7.738, 13.556], [1.467, 8.847, 15.384], [0.498, 6.064, 15.451], [4.173, 7.931, 15.451], [-1.465, 9.818, 15.384], [2.335, 11.667, 15.246], [2.335, 6.998, 15.546], [1.386, 4.224, 15.293], [0.462, 10.734, 15.468], [-0.46, 7.93, 15.468], [3.284, 9.773, 15.292], [3.261, 9.805, 17.481], [2.335, 6.998, 17.572], [1.409, 4.19, 17.481], [0.47, 10.73, 17.484], [-0.469, 7.934, 17.484], [1.401, 8.869, 17.516], [0.461, 6.056, 17.527], [4.209, 7.939, 17.527], [-1.4, 9.794, 17.516], [2.335, 11.666, 17.472], [1.401, 8.865, 19.657], [0.467, 6.064, 19.657], [4.202, 7.931, 19.657], [-1.4, 9.799, 19.657], [2.334, 11.666, 19.657], [2.334, 6.998, 19.657], [1.401, 4.197, 19.657], [0.467, 10.732, 19.657], [-0.466, 7.931, 19.657], [3.268, 9.799, 19.657], [3.268, 9.799, 21.769], [2.334, 6.998, 21.769], [1.401, 4.196, 21.769], [0.467, 10.732, 21.769], [-0.466, 7.931, 21.769], [1.401, 8.865, 21.769], [0.467, 6.064, 21.769], [4.202, 7.931, 21.769], [-1.4, 9.799, 21.769], [2.334, 11.666, 21.769]]}, "run_times": ["search of a film's placings with PET-MAD (72 atoms): 85 s on 16 vCPUs (AMD EPYC).", "r²SCAN+rVV10 relaxation of a slab, 5 runs (32 to 72 atoms): 24 to 294 s each on 16 vCPUs (AMD EPYC, Intel Xeon)."]}